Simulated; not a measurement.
{"formula": "BaPt3P", "space_group": "P4/nmm", "property": "optical response and colour of a metal", "method": {"name": "r²SCAN", "program": "dft", "known_error": "In our tests on 21 metals, its reflectance near 633 nm missed the measured one by 4 percentage points in the median, but by 19 to 28 in copper, TiN and AuAl₂, and in an earlier test by 38 in VN."}, "notes": ["The spectrum is that of independent particles, without local fields or spin–orbit coupling. The free electrons' damping isn't calculated, but taken as 0.1 eV. The transitions between bands are smeared by 0.1 eV, and their lifetimes, which would smooth peaks and dips, are left out.", "A reflectance is a flat surface's at normal incidence, and the colour is that of its mirror reflection in daylight. They and ε are means over polarisations. The film is free-standing and has that mean ε, and the sunlight is AM1.5G. The sphere is far smaller than the wavelength, and a value for a range is a mean over photon energy.", "The lowest plasmon is taken as the first energy at which ε₁ rises through zero with an ε₂ under 2, or under 5 if that zero is sharp. The strongest peak of energy loss can lie far higher. Over 8 eV ε₁ often grazes zero, so the plasmon can be many eV wide, and another zero could have counted. Its energy hasn't been tested against measurement."], "structure": {"origin_choice": 2, "cell": {"a": 5.979, "c": 5.451}, "sites": [["Ba", "2a", 0.75, 0.25, 0], ["Pt", "2c", 0.25, 0.25, 0.1338], ["Pt", "4e", 0, 0, 0.5], ["P", "2c", 0.25, 0.25, 0.7126]], "relaxed_in": "r²SCAN", "starting_structure": "a calculated one, made by putting other elements into a structure from the Materials Project or the Crystallography Open Database and relaxing it with the learned potential PET-OMat"}, "values": {"unscreened_plasma_energy_of_free_electrons_eV": 3.55, "least_unscreened_plasma_energy_over_polarisations_eV": 3.48, "polarisation_of_plasmon_and_onset": "none, as they are those of the mean ε", "lowest_plasmon_eV": 12.99, "interband_onset_eV": null, "reflectance_percent": {"450 nm": 46, "550 nm": 52, "633 nm": 53, "650 nm": 53}, "permittivity_at_633_nm": {"ε1": 2.1, "ε2": 22}, "interband_ε2": {"0.5 eV": 24, "0.75 eV": 30, "1 eV": 23, "1.25 eV": 23, "1.5 eV": 21, "2 eV": 21, "3 eV": 12, "5 eV": 5.6}, "colour_CIELAB": {"L*": 77, "a*": 0, "b*": 5, "C*": 5}, "sunlight_absorbed_by_an_opaque_piece_percent": 48, "daylight_through_a_10_nm_film_percent": 25, "width_of_hyperbolic_range_eV": 0.0, "absorption_of_a_small_sphere_in_water_um2_per_um3": {"400 to 700 nm": 16, "700 to 1350 nm": 5.5}, "mean_interband_ε2_from_800_to_2500_nm": 25}, "ground_state": {"method": "r²SCAN", "program": "dft", "energy_above_hull_meV_per_atom": 35, "magnetic_order": "none"}, "notes_on_the_results": {"notes": ["The free electrons' plasma energy is 3.55 eV (3.5 across c and 3.7 along c). The mean ε₁ first rises through zero at 0.54 eV, but with an ε₂ of 36 that is too damped to count as a plasmon. The lowest zero that is sharp, or has little loss, is the plasmon at 12.99 eV.", "Up to 8 eV, the mean ε₂ of the transitions between bands has a local peak of 33 at 0.7 eV. It is already over 1 at 0.3 eV, the lowest energy that is looked at, so no onset is given. A clear window, in which it stays under 1 just above the plasmon, is looked for only where the plasmon lies under 5 eV.", "At 633 nm, depending on the polarisation, it reflects 52% across c and 56% along c, a contrast of 4 points.", "The absorption of a small sphere of it in water has no strong, clear peak between 0.5 and 5 eV, but rises to 63 μm² per μm³ by 5 eV. The sphere's plasmon needs ε₁ near −3.5 and a small ε₂.", "From 4.33 eV to 5.04 eV, ε₁ is negative for one polarisation and positive for another, and that is the widest of several such stretches. But to count as hyperbolic it has to be larger in size than ε₂ in both, and no such range is 0.05 eV wide. Within that stretch it comes nearest at 4.60 eV, where ε is −0.75 + 6.7i across c and 1.0 + 6.3i along c."]}, "run_times": {"this_property": ["r²SCAN single point with independent-particle optics (10 atoms, 300 k-points, 150-point k-mesh for the optics, 167 bands, k·p interpolation between the k-points): 1.7 min on 4 vCPUs (AMD EPYC)."]}}